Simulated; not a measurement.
{"material": "amorphous Al₂Mg₂O₅ on InSb", "family": "amorphous insulators on silicon, germanium and other cubic channels", "design": {"channel": "InSb", "host": "Mg", "guest": "Al", "share": 0.5, "nitrogen": 0}, "what": "one periodic stack of amorphous Al₂Mg₂O₅ and InSb(001), with two interfaces", "formula": "Al50In48Mg50O137Sb40", "method": "A stack is periodic, with two abrupt interfaces on InSb(001), and has no native oxide, interlayer, hydrogen or fixed charge. Both of the channel's faces end in In. The insulator has just enough extra anions to take the electrons of the faces' cut bonds. The insulator was melted and quenched between the faces by the learned potential PET-MAD, with every mass set to 25 u, under restraints that keep the channel whole, its back bonds free of anions, the anions apart and the film unpolarised. Then r²SCAN relaxed it for up to about eight steps at one k-point, with the channel's inner planes held, and lined up the two sides by the potentials at their atoms. The insulator's edges are medians over 6 cells of the glass alone, which PET-MAD quenched and r²SCAN relaxed. They are from PBE0 with 1/ε∞ of exact exchange, in one snapshot of PET-MAD's zero-point and 300 K vibrations. The channel's edges are HSE06's at r²SCAN's lattice, with the valence edge raised as spin–orbit coupling raises r²SCAN's. The code is our DFT code, but for the channel's lattice and spin–orbit shift and the glass's ε∞, which are VASP's.", "check_against_measurements": {"summary": "This method failed its check, against internal photoemission from one group on 12 channels and photoemission from seven groups on silicon. Between channels, a change in the insulator's conduction edge over the channel's valence edge was 0.68 eV off (root mean square), where 0.5 was allowed and predicting no change gives 0.70. A change of insulator was 0.69 eV off for electrons, against 0.64, and 0.87 for holes, against 0.92. Without silica, both were about twice as far off as predicting no change. Against internal photoemission, the conduction edges of insulators other than silica lay 0.5 eV too low on silicon, on average, and 0.5 eV too high on germanium. Barriers for holes were 0.7 eV too high on average, and Al₂O₃'s and HfO₂'s on silicon 0.9 to 2.3 eV too high. Nine of the alloy channels weren't compared, SiGe among them. The channel's gap, which the barrier for electrons subtracts, is unchecked, as are the density, the permittivity and the bonds.", "properties": {}}, "caveats": ["The potential feels no long-range field, and it sets where the ions near the interface end up, and so the interface's dipole. Melting eight pairs again in r²SCAN moved their mean barriers by up to 0.7 eV, and the standard errors leave that out.", "A stack has a gap if r²SCAN gives it over 0.3 eV at its one k-point. The others are averaged in, and the mean is unsound if they are the majority.", "By our own rule, a cell is partly crystallised if its cations' strongest Bragg peak is over half a perfect crystal's. Glassy ones have 0.15 to 0.4 of it, and some lie between.", "The hybrid's gaps of these glasses can miss those of real films by about 2 eV either way. Silica's is 9.9 eV against a measured 8.9 (Afanas'ev and Stesmans, 2000)."], "caution": "Some of these results are doubtful; see the notes after them.", "against_photoemission": "This very pair wasn't compared. In the check's Al₂O₃ on InSb, the insulator's conduction edge over the channel's valence edge is 0.12 eV above one group's measured value, and the barrier for holes is 0.94 eV above what follows from that group's gap of the insulator. This design may miss by another amount.", "this_stack": {"electron_barrier_ev": 2.509, "hole_barrier_ev": 4.067, "r2scan_gap_at_one_k_point_ev": 1.126}, "mean_of_all_stacks": {"electron_barrier_ev": 3.139, "hole_barrier_ev": 3.437, "percent_with_a_gap": 90.0}, "partly_crystallised": false, "strongest_bragg_peak_of_the_cations": 0.318, "mean_atom_of_the_channel_faces": {"bonds_to_insulator_anions": 2.312, "bonds_to_insulator_cations": 0.688, "bonds_along_the_face": 0.0, "share_with_under_four_bonds": 0.062}, "largest_force_left_ev_angstrom": 0.453, "quench_ps": 13.8, "structure_from_learned_potential": {"lattice_angstrom": [[13.113, 0.0, 0.0], [0.0, 13.113, 0.0], [0.0, 0.0, 35.456]], "sites_fractional": [["In", 0.9851, 0.02, 0.4684], ["In", 0.267, 0.2543, 0.4531], ["In", 0.0048, 0.545, 0.4833], ["In", 0.2256, 0.7392, 0.4637], ["In", 0.5504, 0.0423, 0.4545], ["In", 0.761, 0.2695, 0.4476], ["In", 0.5189, 0.5296, 0.462], ["In", 0.7222, 0.7218, 0.4679], ["Sb", 0.125, 0.3961, 0.4237], ["Sb", 0.385, 0.1177, 0.4112], ["Sb", 0.1221, 0.89, 0.4192], ["Sb", 0.3724, 0.6334, 0.4186], ["Sb", 0.6197, 0.3927, 0.4123], ["Sb", 0.895, 0.1376, 0.4107], ["Sb", 0.6363, 0.872, 0.4173], ["Sb", 0.8795, 0.6268, 0.422], ["In", 0.0219, 0.2693, 0.3695], ["In", 0.2472, 0.993, 0.3688], ["In", 0.0031, 0.7558, 0.373], ["In", 0.2509, 0.5002, 0.3711], ["In", 0.5038, 0.2549, 0.3682], ["In", 0.7581, 0.0039, 0.3704], ["In", 0.5025, 0.7553, 0.3707], ["In", 0.7597, 0.5099, 0.3701], ["Sb", 0.125, 0.125, 0.3236], ["Sb", 0.375, 0.375, 0.3236], ["Sb", 0.125, 0.625, 0.3236], ["Sb", 0.375, 0.875, 0.3236], ["Sb", 0.625, 0.125, 0.3236], ["Sb", 0.875, 0.375, 0.3236], ["Sb", 0.625, 0.625, 0.3236], ["Sb", 0.875, 0.875, 0.3236], ["In", 0.0, 0.0, 0.2774], ["In", 0.25, 0.25, 0.2774], ["In", 0.0, 0.5, 0.2774], ["In", 0.25, 0.75, 0.2774], ["In", 0.5, 0.0, 0.2774], ["In", 0.75, 0.25, 0.2774], ["In", 0.5, 0.5, 0.2774], ["In", 0.75, 0.75, 0.2774], ["Sb", 0.125, 0.375, 0.2312], ["Sb", 0.375, 0.125, 0.2312], ["Sb", 0.125, 0.875, 0.2312], ["Sb", 0.375, 0.625, 0.2312], ["Sb", 0.625, 0.375, 0.2312], ["Sb", 0.875, 0.125, 0.2312], ["Sb", 0.625, 0.875, 0.2312], ["Sb", 0.875, 0.625, 0.2312], ["In", 0.0, 0.25, 0.1849], ["In", 0.25, 0.0, 0.1849], ["In", 0.0, 0.75, 0.1849], ["In", 0.25, 0.5, 0.1849], ["In", 0.5, 0.25, 0.1849], ["In", 0.75, 0.0, 0.1849], ["In", 0.5, 0.75, 0.1849], ["In", 0.75, 0.5, 0.1849], ["Sb", 0.125, 0.125, 0.1387], ["Sb", 0.375, 0.375, 0.1387], ["Sb", 0.125, 0.625, 0.1387], ["Sb", 0.375, 0.875, 0.1387], ["Sb", 0.625, 0.125, 0.1387], ["Sb", 0.875, 0.375, 0.1387], ["Sb", 0.625, 0.625, 0.1387], ["Sb", 0.875, 0.875, 0.1387], ["In", 0.9939, 0.0009, 0.0897], ["In", 0.2556, 0.2472, 0.0917], ["In", 0.002, 0.4979, 0.089], ["In", 0.252, 0.7523, 0.0897], ["In", 0.4923, 0.0057, 0.0912], ["In", 0.7589, 0.2418, 0.0939], ["In", 0.4895, 0.5099, 0.0919], ["In", 0.7622, 0.74, 0.0909], ["Sb", 0.1283, 0.3635, 0.0457], ["Sb", 0.3882, 0.1415, 0.043], ["Sb", 0.1227, 0.8741, 0.0431], ["Sb", 0.3861, 0.6387, 0.0389], ["Sb", 0.6275, 0.3754, 0.056], ["Sb", 0.8772, 0.1321, 0.0426], ["Sb", 0.6324, 0.878, 0.051], ["Sb", 0.8837, 0.6243, 0.0404], ["In", 0.0619, 0.195, 0.9885], ["In", 0.222, 0.0454, 0.0046], ["In", 0.0453, 0.7177, 0.9895], ["In", 0.2422, 0.5057, 0.0007], ["In", 0.5718, 0.2419, 0.997], ["In", 0.7207, 0.0213, 0.0005], ["In", 0.5415, 0.7705, 0.9928], ["In", 0.7658, 0.4598, 0.0039], ["O", 0.8015, 0.5392, 0.7807], ["Al", 0.8688, 0.4424, 0.7601], ["Al", 0.2254, 0.0534, 0.8182], ["Mg", 0.9267, 0.6438, 0.9083], ["O", 0.488, 0.992, 0.9032], ["O", 0.0987, 0.568, 0.8247], ["Mg", 0.8854, 0.4125, 0.5317], ["O", 0.1094, 0.658, 0.4912], ["Al", 0.8114, 0.1947, 0.8003], ["Mg", 0.0536, 0.2253, 0.6168], ["O", 0.6197, 0.6211, 0.4915], ["Al", 0.8899, 0.0424, 0.9339], ["Mg", 0.8563, 0.2856, 0.9521], ["O", 0.2156, 0.379, 0.8878], ["Mg", 0.1835, 0.5919, 0.7766], ["O", 0.9943, 0.9632, 0.9234], ["Mg", 0.5066, 0.225, 0.5876], ["Mg", 0.8359, 0.6756, 0.5495], ["O", 0.6494, 0.4004, 0.661], ["O", 0.843, 0.9471, 0.5682], ["O", 0.4183, 0.9653, 0.748], ["O", 0.8293, 0.054, 0.803], ["Mg", 0.8137, 0.9755, 0.8555], ["Al", 0.126, 0.5445, 0.6873], ["O", 0.1671, 0.1631, 0.7146], ["O", 0.1468, 0.9046, 0.8873], ["O", 0.0944, 0.5583, 0.9803], ["Mg", 0.3225, 0.4657, 0.705], ["O", 0.2667, 0.5804, 0.8802], ["Mg", 0.6589, 0.3673, 0.9381], ["O", 0.7511, 0.1485, 0.5456], ["Mg", 0.5567, 0.5875, 0.5441], ["Al", 0.9477, 0.3675, 0.6893], ["O", 0.5821, 0.0878, 0.9797], ["O", 0.228, 0.9227, 0.8069], ["Mg", 0.2967, 0.7933, 0.6698], ["Mg", 0.6516, 0.4963, 0.7864], ["O", 0.1014, 0.1038, 0.8301], ["O", 0.7429, 0.2268, 0.6243], ["O", 0.4592, 0.4946, 0.6664], ["O", 0.0188, 0.4739, 0.6719], ["Al", 0.0369, 0.1598, 0.7226], ["O", 0.9991, 0.0616, 0.7562], ["Al", 0.9395, 0.9795, 0.7217], ["Mg", 0.8983, 0.0845, 0.5509], ["Al", 0.7234, 0.0709, 0.5047], ["Al", 0.7345, 0.2896, 0.74], ["Al", 0.142, 0.1242, 0.5385], ["O", 0.6192, 0.8416, 0.6878], ["Mg", 0.5269, 0.5109, 0.8588], ["O", 0.6224, 0.0136, 0.7221], ["Mg", 0.2725, 0.1089, 0.913], ["Al", 0.7121, 0.4797, 0.5929], ["O", 0.5304, 0.8263, 0.8508], ["Al", 0.9373, 0.8052, 0.8451], ["Al", 0.5304, 0.4181, 0.636], ["Al", 0.5967, 0.139, 0.732], ["O", 0.7051, 0.1682, 0.7617], ["O", 0.6924, 0.6534, 0.6681], ["O", 0.9234, 0.1684, 0.5954], ["O", 0.2199, 0.7914, 0.623], ["Al", 0.6642, 0.6217, 0.9304], ["Mg", 0.4773, 0.2912, 0.9038], ["O", 0.8437, 0.088, 0.8909], ["Al", 0.4256, 0.6865, 0.7347], ["Mg", 0.2594, 0.2954, 0.5933], ["Mg", 0.759, 0.5776, 0.8538], ["O", 0.5482, 0.5927, 0.907], ["O", 0.5816, 0.2037, 0.6888], ["O", 0.6756, 0.1433, 0.4668], ["Al", 0.681, 0.2692, 0.6658], ["Al", 0.4676, 0.3396, 0.5234], ["O", 0.5152, 0.3412, 0.9549], ["O", 0.577, 0.471, 0.5943], ["O", 0.3687, 0.8713, 0.5761], ["Mg", 0.3361, 0.9786, 0.7021], ["O", 0.836, 0.0019, 0.4992], ["Mg", 0.3091, 0.7245, 0.5626], ["O", 0.0219, 0.3201, 0.8706], ["O", 0.5454, 0.7385, 0.7464], ["O", 0.4811, 0.468, 0.5151], ["O", 0.7249, 0.2932, 0.9774], ["Al", 0.9691, 0.0541, 0.8057], ["Al", 0.0516, 0.8381, 0.9182], ["Mg", 0.0953, 0.3885, 0.7576], ["Mg", 0.9678, 0.5077, 0.6206], ["Mg", 0.0728, 0.0365, 0.8848], ["Mg", 0.0746, 0.7796, 0.5216], ["Mg", 0.9153, 0.8457, 0.6011], ["Al", 0.1126, 0.7877, 0.7206], ["Mg", 0.1914, 0.4421, 0.8362], ["Al", 0.7158, 0.3419, 0.8646], ["O", 0.2131, 0.8681, 0.7047], ["O", 0.0235, 0.8369, 0.6357], ["O", 0.8979, 0.5104, 0.8486], ["O", 0.2322, 0.8047, 0.5201], ["O", 0.8165, 0.3617, 0.8997], ["O", 0.6091, 0.0039, 0.5104], ["O", 0.646, 0.5637, 0.7289], ["O", 0.024, 0.7405, 0.8769], ["Mg", 0.7309, 0.9984, 0.7678], ["O", 0.9466, 0.1948, 0.8096], ["Mg", 0.4927, 0.3181, 0.7671], ["Mg", 0.4224, 0.6186, 0.6368], ["Al", 0.4843, 0.8002, 0.5793], ["O", 0.9668, 0.3811, 0.5856], ["Al", 0.0829, 0.3715, 0.5574], ["Mg", 0.5375, 0.4749, 0.7152], ["O", 0.3797, 0.2614, 0.5584], ["Al", 0.2522, 0.8776, 0.8594], ["O", 0.8091, 0.5299, 0.6261], ["O", 0.0231, 0.0958, 0.5193], ["O", 0.5046, 0.438, 0.7988], ["O", 0.8338, 0.8351, 0.8742], ["Mg", 0.5475, 0.8925, 0.7435], ["Mg", 0.7179, 0.8542, 0.5678], ["Al", 0.2378, 0.7979, 0.7878], ["O", 0.4432, 0.8509, 0.9586], ["O", 0.4163, 0.71, 0.6851], ["O", 0.0153, 0.8761, 0.7133], ["Al", 0.7057, 0.9548, 0.6888], ["O", 0.702, 0.6071, 0.5743], ["O", 0.0876, 0.6082, 0.6138], ["Al", 0.4254, 0.0629, 0.8701], ["O", 0.2069, 0.0256, 0.5626], ["O", 0.5798, 0.2872, 0.5428], ["Al", 0.5306, 0.0074, 0.551], ["Al", 0.3049, 0.4704, 0.9038], ["O", 0.235, 0.1608, 0.5034], ["O", 0.929, 0.1573, 0.9573], ["Al", 0.9691, 0.5679, 0.8123], ["O", 0.9327, 0.2892, 0.6496], ["Al", 0.424, 0.0629, 0.7807], ["O", 0.4894, 0.1683, 0.76], ["Mg", 0.4815, 0.487, 0.9425], ["Al", 0.6607, 0.6979, 0.7167], ["Al", 0.5026, 0.8116, 0.664], ["Al", 0.3598, 0.1682, 0.5211], ["Mg", 0.3611, 0.6854, 0.8604], ["O", 0.1365, 0.3232, 0.8042], ["Mg", 0.7044, 0.1403, 0.8796], ["Mg", 0.7976, 0.8171, 0.9299], ["O", 0.4685, 0.3012, 0.6313], ["O", 0.1337, 0.7358, 0.7649], ["O", 0.0778, 0.337, 0.9506], ["O", 0.7719, 0.3668, 0.5734], ["O", 0.4107, 0.2609, 0.4883], ["O", 0.4181, 0.552, 0.7409], ["O", 0.7781, 0.6322, 0.9043], ["Mg", 0.706, 0.0906, 0.6022], ["O", 0.9763, 0.0785, 0.6866], ["O", 0.6269, 0.9078, 0.7895], ["Mg", 0.2599, 0.939, 0.6088], ["O", 0.5777, 0.8907, 0.5701], ["O", 0.9881, 0.5058, 0.9153], ["Mg", 0.7381, 0.5141, 0.6856], ["O", 0.7486, 0.0225, 0.6494], ["Al", 0.7379, 0.6573, 0.6225], ["O", 0.3466, 0.1319, 0.6903], ["Mg", 0.4631, 0.0068, 0.9569], ["O", 0.7913, 0.7646, 0.6034], ["Mg", 0.286, 0.8561, 0.9418], ["O", 0.6224, 0.3626, 0.7427], ["Al", 0.5813, 0.9419, 0.8344], ["O", 0.2925, 0.0237, 0.862], ["O", 0.24, 0.7512, 0.8347], ["O", 0.5132, 0.7406, 0.6225], ["O", 0.7659, 0.7382, 0.7424], ["O", 0.7414, 0.2362, 0.8378], ["Mg", 0.2993, 0.9382, 0.5337], ["O", 0.9904, 0.8778, 0.4935], ["O", 0.3344, 0.7373, 0.7635], ["O", 0.3406, 0.8166, 0.8909], ["O", 0.01, 0.2933, 0.7243], ["O", 0.7962, 0.9599, 0.9544], ["Al", 0.9305, 0.4207, 0.8831], ["O", 0.4131, 0.0464, 0.528], ["O", 0.9082, 0.6981, 0.8107], ["O", 0.9449, 0.7597, 0.9441], ["O", 0.9532, 0.7776, 0.5535], ["O", 0.4774, 0.0354, 0.8251], ["O", 0.7802, 0.2407, 0.6972], ["O", 0.7879, 0.325, 0.502], ["O", 0.3017, 0.1214, 0.7865], ["O", 0.1404, 0.1662, 0.9055], ["O", 0.3138, 0.6083, 0.5979], ["O", 0.6704, 0.4572, 0.8462], ["Mg", 0.299, 0.2036, 0.7393], ["O", 0.4593, 0.6221, 0.8244], ["O", 0.97, 0.9329, 0.8296], ["Mg", 0.8521, 0.1394, 0.6612], ["Al", 0.7118, 0.2787, 0.5388], ["O", 0.658, 0.7445, 0.9521], ["O", 0.1843, 0.4277, 0.5835], ["O", 0.6702, 0.0117, 0.8581], ["O", 0.0343, 0.407, 0.5141], ["O", 0.2016, 0.021, 0.6502], ["O", 0.3833, 0.3312, 0.7238], ["O", 0.8442, 0.4329, 0.7111], ["O", 0.6274, 0.2781, 0.8942], ["Al", 0.2091, 0.5375, 0.6114], ["O", 0.8875, 0.5574, 0.5244], ["Mg", 0.4402, 0.2427, 0.6811], ["O", 0.3941, 0.1768, 0.8924], ["Al", 0.056, 0.2439, 0.8294], ["O", 0.33, 0.4903, 0.9522], ["O", 0.1482, 0.7919, 0.9505], ["O", 0.564, 0.0931, 0.5861], ["Al", 0.1214, 0.2982, 0.906], ["Mg", 0.5625, 0.7347, 0.8095], ["Al", 0.0183, 0.4584, 0.9607], ["Al", 0.8627, 0.2882, 0.6051], ["Al", 0.8827, 0.8779, 0.5236], ["Mg", 0.4854, 0.8446, 0.9026], ["O", 0.7732, 0.7924, 0.519], ["Al", 0.409, 0.5296, 0.7923], ["O", 0.3018, 0.0103, 0.9535], ["O", 0.1756, 0.4988, 0.7305], ["O", 0.1138, 0.6846, 0.6852], ["O", 0.6648, 0.5086, 0.9591], ["O", 0.4294, 0.4291, 0.8898], ["Al", 0.1044, 0.7317, 0.6353], ["O", 0.8229, 0.3222, 0.7745], ["O", 0.1281, 0.2427, 0.5647], ["Al", 0.2243, 0.1413, 0.6692], ["O", 0.1933, 0.2368, 0.6375], ["O", 0.9026, 0.412, 0.9786], ["O", 0.2342, 0.5116, 0.6598], ["Al", 0.7895, 0.6751, 0.7836], ["O", 0.4591, 0.699, 0.5495], ["O", 0.989, 0.4854, 0.7721], ["O", 0.2839, 0.501, 0.7997], ["Mg", 0.1481, 0.6597, 0.8639], ["O", 0.404, 0.9003, 0.6626], ["Mg", 0.0925, 0.9379, 0.6693], ["O", 0.686, 0.6578, 0.8147], ["O", 0.8101, 0.9606, 0.7214]]}, "structure_after_r2scan": {"lattice_angstrom": [[13.113, 0.0, 0.0], [0.0, 13.113, 0.0], [0.0, 0.0, 35.456]], "sites_fractional": [["In", 0.9763, 0.0145, 0.4691], ["In", 0.2566, 0.248, 0.4536], ["In", 0.9937, 0.5405, 0.4835], ["In", 0.2137, 0.7351, 0.4632], ["In", 0.5388, 0.0382, 0.4551], ["In", 0.7507, 0.2641, 0.4478], ["In", 0.5107, 0.5225, 0.4613], ["In", 0.7099, 0.7187, 0.4674], ["Sb", 0.12, 0.3929, 0.4238], ["Sb", 0.3768, 0.1156, 0.411], ["Sb", 0.1158, 0.8887, 0.4194], ["Sb", 0.3652, 0.6314, 0.4194], ["Sb", 0.615, 0.3901, 0.4114], ["Sb", 0.8897, 0.1361, 0.412], ["Sb", 0.6291, 0.8712, 0.4172], ["Sb", 0.8716, 0.6254, 0.4227], ["In", 0.018, 0.2657, 0.3696], ["In", 0.243, 0.9888, 0.3684], ["In", 0.9982, 0.7521, 0.3732], ["In", 0.2478, 0.4967, 0.3712], ["In", 0.4993, 0.2507, 0.3681], ["In", 0.7555, 0.0015, 0.3707], ["In", 0.4977, 0.7519, 0.3708], ["In", 0.7575, 0.5078, 0.3699], ["Sb", 0.125, 0.125, 0.3236], ["Sb", 0.375, 0.375, 0.3236], ["Sb", 0.125, 0.625, 0.3236], ["Sb", 0.375, 0.875, 0.3236], ["Sb", 0.625, 0.125, 0.3236], ["Sb", 0.875, 0.375, 0.3236], ["Sb", 0.625, 0.625, 0.3236], ["Sb", 0.875, 0.875, 0.3236], ["In", 0.0, 0.0, 0.2774], ["In", 0.25, 0.25, 0.2774], ["In", 0.0, 0.5, 0.2774], ["In", 0.25, 0.75, 0.2774], ["In", 0.5, 0.0, 0.2774], ["In", 0.75, 0.25, 0.2774], ["In", 0.5, 0.5, 0.2774], ["In", 0.75, 0.75, 0.2774], ["Sb", 0.125, 0.375, 0.2312], ["Sb", 0.375, 0.125, 0.2312], ["Sb", 0.125, 0.875, 0.2312], ["Sb", 0.375, 0.625, 0.2312], ["Sb", 0.625, 0.375, 0.2312], ["Sb", 0.875, 0.125, 0.2312], ["Sb", 0.625, 0.875, 0.2312], ["Sb", 0.875, 0.625, 0.2312], ["In", 0.0, 0.25, 0.1849], ["In", 0.25, 0.0, 0.1849], ["In", 0.0, 0.75, 0.1849], ["In", 0.25, 0.5, 0.1849], ["In", 0.5, 0.25, 0.1849], ["In", 0.75, 0.0, 0.1849], ["In", 0.5, 0.75, 0.1849], ["In", 0.75, 0.5, 0.1849], ["Sb", 0.125, 0.125, 0.1387], ["Sb", 0.375, 0.375, 0.1387], ["Sb", 0.125, 0.625, 0.1387], ["Sb", 0.375, 0.875, 0.1387], ["Sb", 0.625, 0.125, 0.1387], ["Sb", 0.875, 0.375, 0.1387], ["Sb", 0.625, 0.625, 0.1387], ["Sb", 0.875, 0.875, 0.1387], ["In", 0.9951, 0.0014, 0.0909], ["In", 0.2569, 0.2436, 0.0932], ["In", 0.0022, 0.4978, 0.0902], ["In", 0.253, 0.7507, 0.09], ["In", 0.4964, 0.002, 0.0924], ["In", 0.7547, 0.2451, 0.0949], ["In", 0.4913, 0.5079, 0.091], ["In", 0.7616, 0.74, 0.0915], ["Sb", 0.13, 0.362, 0.0468], ["Sb", 0.3937, 0.1423, 0.0436], ["Sb", 0.1134, 0.8656, 0.0435], ["Sb", 0.3811, 0.6339, 0.0377], ["Sb", 0.6234, 0.369, 0.0534], ["Sb", 0.864, 0.1229, 0.0442], ["Sb", 0.6258, 0.8694, 0.0508], ["Sb", 0.8806, 0.6186, 0.0409], ["In", 0.9946, 0.2485, 0.9964], ["In", 0.2527, 0.0059, 0.0132], ["In", 0.0261, 0.7142, 0.9881], ["In", 0.2297, 0.508, 0.9997], ["In", 0.5711, 0.24, 0.9926], ["In", 0.7076, 0.0124, 0.0007], ["In", 0.5343, 0.7637, 0.9911], ["In", 0.7723, 0.4452, 0.004], ["O", 0.7813, 0.5379, 0.7803], ["Al", 0.8503, 0.441, 0.7606], ["Al", 0.2087, 0.0555, 0.8167], ["Mg", 0.913, 0.6407, 0.9059], ["O", 0.4695, 0.9958, 0.9015], ["O", 0.0846, 0.5691, 0.8234], ["Mg", 0.873, 0.4078, 0.5312], ["O", 0.1004, 0.652, 0.4914], ["Al", 0.7913, 0.1903, 0.8001], ["Mg", 0.0363, 0.2256, 0.6163], ["O", 0.6107, 0.6145, 0.4908], ["Al", 0.8756, 0.0398, 0.9352], ["Mg", 0.824, 0.2451, 0.9341], ["O", 0.1959, 0.383, 0.8852], ["Mg", 0.1737, 0.5947, 0.7753], ["O", 0.9728, 0.9625, 0.9173], ["Mg", 0.4935, 0.2207, 0.5878], ["Mg", 0.8234, 0.6713, 0.5492], ["O", 0.627, 0.3971, 0.663], ["O", 0.8268, 0.9419, 0.5678], ["O", 0.3986, 0.9618, 0.7473], ["O", 0.81, 0.0494, 0.8041], ["Mg", 0.7938, 0.9817, 0.8578], ["Al", 0.1077, 0.542, 0.6874], ["O", 0.1482, 0.1629, 0.7148], ["O", 0.1391, 0.9032, 0.8897], ["O", 0.0819, 0.5568, 0.9798], ["Mg", 0.3052, 0.4637, 0.7049], ["O", 0.2511, 0.5885, 0.8803], ["Mg", 0.6498, 0.3768, 0.9358], ["O", 0.7378, 0.1439, 0.5457], ["Mg", 0.5449, 0.5814, 0.5427], ["Al", 0.9274, 0.3658, 0.6893], ["O", 0.573, 0.0836, 0.9785], ["O", 0.2115, 0.9247, 0.8055], ["Mg", 0.2747, 0.786, 0.6734], ["Mg", 0.6321, 0.4923, 0.7841], ["O", 0.0855, 0.1038, 0.8292], ["O", 0.7243, 0.2248, 0.624], ["O", 0.4394, 0.492, 0.6652], ["O", 0.0, 0.4715, 0.6726], ["Al", 0.0179, 0.1595, 0.7222], ["O", 0.9784, 0.0623, 0.7557], ["Al", 0.9211, 0.9794, 0.7206], ["Mg", 0.8851, 0.079, 0.5514], ["Al", 0.7119, 0.066, 0.5048], ["Al", 0.7194, 0.2889, 0.7399], ["Al", 0.1313, 0.1181, 0.5398], ["O", 0.5972, 0.8396, 0.6874], ["Mg", 0.513, 0.5065, 0.8582], ["O", 0.6054, 0.0099, 0.7222], ["Mg", 0.2614, 0.1106, 0.9151], ["Al", 0.6968, 0.4742, 0.5921], ["O", 0.5099, 0.8248, 0.85], ["Al", 0.9181, 0.8072, 0.8436], ["Al", 0.5119, 0.4145, 0.6355], ["Al", 0.582, 0.1359, 0.7315], ["O", 0.691, 0.1652, 0.7608], ["O", 0.6762, 0.6511, 0.6674], ["O", 0.9063, 0.1641, 0.596], ["O", 0.2004, 0.7902, 0.6271], ["Al", 0.6639, 0.6132, 0.931], ["Mg", 0.4597, 0.2954, 0.9035], ["O", 0.8055, 0.1056, 0.8996], ["Al", 0.4075, 0.6809, 0.7349], ["Mg", 0.245, 0.2906, 0.5936], ["Mg", 0.7447, 0.5757, 0.8509], ["O", 0.5499, 0.5692, 0.9098], ["O", 0.5647, 0.1993, 0.6884], ["O", 0.6643, 0.139, 0.467], ["Al", 0.6628, 0.2666, 0.6657], ["Al", 0.4545, 0.3339, 0.5232], ["O", 0.5058, 0.3468, 0.9545], ["O", 0.5629, 0.4628, 0.594], ["O", 0.3531, 0.8607, 0.5761], ["Mg", 0.3137, 0.9765, 0.7015], ["O", 0.8252, 0.9985, 0.4993], ["Mg", 0.2988, 0.7154, 0.5586], ["O", 0.0046, 0.3154, 0.8718], ["O", 0.5254, 0.7362, 0.7465], ["O", 0.4694, 0.4621, 0.5142], ["O", 0.717, 0.2819, 0.9697], ["Al", 0.9505, 0.0519, 0.8051], ["Al", 0.0306, 0.8361, 0.9163], ["Mg", 0.0762, 0.3885, 0.7566], ["Mg", 0.9516, 0.5019, 0.6206], ["Mg", 0.0669, 0.0363, 0.8842], ["Mg", 0.061, 0.7746, 0.5207], ["Mg", 0.8988, 0.8411, 0.6005], ["Al", 0.0893, 0.7847, 0.7213], ["Mg", 0.1712, 0.4391, 0.8336], ["Al", 0.6959, 0.3391, 0.8611], ["O", 0.1942, 0.8635, 0.7083], ["O", 0.0035, 0.831, 0.636], ["O", 0.887, 0.5108, 0.8476], ["O", 0.2192, 0.8005, 0.5192], ["O", 0.7993, 0.3581, 0.8948], ["O", 0.5976, 0.9989, 0.5106], ["O", 0.6251, 0.5618, 0.728], ["O", 0.0076, 0.7428, 0.8752], ["Mg", 0.7135, 0.9927, 0.7678], ["O", 0.925, 0.1903, 0.8126], ["Mg", 0.4763, 0.3149, 0.767], ["Mg", 0.4014, 0.616, 0.6363], ["Al", 0.4698, 0.7932, 0.5786], ["O", 0.9537, 0.3746, 0.5852], ["Al", 0.0699, 0.3665, 0.5569], ["Mg", 0.5206, 0.469, 0.7134], ["O", 0.3661, 0.2564, 0.5585], ["Al", 0.2375, 0.8793, 0.857], ["O", 0.7913, 0.5235, 0.6262], ["O", 0.0128, 0.0842, 0.5213], ["O", 0.4864, 0.433, 0.7997], ["O", 0.8173, 0.8406, 0.8735], ["Mg", 0.5287, 0.8899, 0.7426], ["Mg", 0.7027, 0.8481, 0.5666], ["Al", 0.2175, 0.7999, 0.7853], ["O", 0.4439, 0.8522, 0.9577], ["O", 0.3983, 0.7067, 0.6856], ["O", 0.9959, 0.8754, 0.7126], ["Al", 0.6878, 0.9515, 0.6886], ["O", 0.6865, 0.601, 0.5738], ["O", 0.0697, 0.6043, 0.614], ["Al", 0.4064, 0.0658, 0.8684], ["O", 0.1987, 0.024, 0.5652], ["O", 0.5666, 0.2816, 0.5425], ["Al", 0.5178, 0.0021, 0.5508], ["Al", 0.2843, 0.4742, 0.9015], ["O", 0.2222, 0.1532, 0.5036], ["O", 0.9265, 0.1538, 0.956], ["Al", 0.9555, 0.5701, 0.8109], ["O", 0.9134, 0.2894, 0.6493], ["Al", 0.4067, 0.0613, 0.7791], ["O", 0.4752, 0.1652, 0.7595], ["Mg", 0.4573, 0.4842, 0.941], ["Al", 0.6412, 0.6954, 0.7157], ["Al", 0.4807, 0.8088, 0.6632], ["Al", 0.3468, 0.1616, 0.5216], ["Mg", 0.3451, 0.689, 0.8577], ["O", 0.1135, 0.3217, 0.8034], ["Mg", 0.6677, 0.1403, 0.8792], ["Mg", 0.7825, 0.8115, 0.9285], ["O", 0.4502, 0.2972, 0.6311], ["O", 0.1097, 0.7358, 0.7659], ["O", 0.0806, 0.3399, 0.951], ["O", 0.758, 0.3622, 0.573], ["O", 0.3978, 0.254, 0.4887], ["O", 0.4028, 0.5468, 0.741], ["O", 0.767, 0.6336, 0.9005], ["Mg", 0.6911, 0.0867, 0.6021], ["O", 0.9579, 0.0788, 0.6862], ["O", 0.6071, 0.904, 0.789], ["Mg", 0.2583, 0.9304, 0.6132], ["O", 0.5624, 0.8846, 0.5698], ["O", 0.9666, 0.5011, 0.9161], ["Mg", 0.7196, 0.5116, 0.6854], ["O", 0.7318, 0.02, 0.6495], ["Al", 0.722, 0.6517, 0.6218], ["O", 0.3282, 0.1307, 0.6909], ["Mg", 0.4571, 0.0035, 0.9554], ["O", 0.7762, 0.7579, 0.6023], ["Mg", 0.2505, 0.8633, 0.9351], ["O", 0.6067, 0.3606, 0.7436], ["Al", 0.5616, 0.9403, 0.8336], ["O", 0.2746, 0.0256, 0.8609], ["O", 0.2242, 0.7546, 0.8327], ["O", 0.4945, 0.7358, 0.6224], ["O", 0.7461, 0.7366, 0.7413], ["O", 0.7146, 0.2284, 0.8364], ["Mg", 0.2842, 0.9334, 0.5353], ["O", 0.9748, 0.8695, 0.4918], ["O", 0.3084, 0.7244, 0.7623], ["O", 0.3248, 0.8185, 0.8894], ["O", 0.9903, 0.2923, 0.7243], ["O", 0.7891, 0.9524, 0.9562], ["Al", 0.9148, 0.419, 0.8816], ["O", 0.4004, 0.0395, 0.5281], ["O", 0.89, 0.6979, 0.81], ["O", 0.9278, 0.7566, 0.9422], ["O", 0.94, 0.7747, 0.553], ["O", 0.4592, 0.035, 0.824], ["O", 0.7627, 0.2393, 0.6968], ["O", 0.7757, 0.32, 0.5022], ["O", 0.2861, 0.1228, 0.7855], ["O", 0.1309, 0.1655, 0.904], ["O", 0.295, 0.6066, 0.5967], ["O", 0.6555, 0.4558, 0.8432], ["Mg", 0.2801, 0.2052, 0.7386], ["O", 0.4443, 0.6195, 0.824], ["O", 0.9572, 0.9327, 0.829], ["Mg", 0.8341, 0.1378, 0.661], ["Al", 0.6983, 0.2734, 0.5384], ["O", 0.6528, 0.7356, 0.9524], ["O", 0.1695, 0.4235, 0.5837], ["O", 0.6502, 0.0088, 0.858], ["O", 0.0216, 0.4022, 0.5136], ["O", 0.1889, 0.0151, 0.653], ["O", 0.3683, 0.3297, 0.7234], ["O", 0.8239, 0.4296, 0.7118], ["O", 0.6072, 0.2831, 0.8927], ["Al", 0.1915, 0.5351, 0.6109], ["O", 0.877, 0.5532, 0.5249], ["Mg", 0.4235, 0.2389, 0.6809], ["O", 0.3789, 0.1791, 0.8921], ["Al", 0.0369, 0.2412, 0.8295], ["O", 0.3093, 0.489, 0.9504], ["O", 0.1249, 0.792, 0.9502], ["O", 0.5493, 0.0877, 0.5862], ["Al", 0.1095, 0.2966, 0.9056], ["Mg", 0.5476, 0.7356, 0.8083], ["Al", 0.0118, 0.4552, 0.9593], ["Al", 0.8457, 0.2843, 0.6049], ["Al", 0.8689, 0.8733, 0.5228], ["Mg", 0.467, 0.8483, 0.9015], ["O", 0.7599, 0.7871, 0.5185], ["Al", 0.3929, 0.5253, 0.7924], ["O", 0.2892, 0.0077, 0.9551], ["O", 0.1593, 0.4973, 0.7303], ["O", 0.0941, 0.6813, 0.6861], ["O", 0.6886, 0.5058, 0.9599], ["O", 0.4085, 0.4308, 0.8885], ["Al", 0.0857, 0.7274, 0.6358], ["O", 0.8063, 0.3199, 0.7754], ["O", 0.1143, 0.238, 0.5646], ["Al", 0.2059, 0.1384, 0.6697], ["O", 0.1756, 0.2323, 0.6375], ["O", 0.9097, 0.3876, 0.9817], ["O", 0.2162, 0.5113, 0.6596], ["Al", 0.771, 0.6741, 0.7824], ["O", 0.448, 0.6925, 0.5483], ["O", 0.9706, 0.4859, 0.7713], ["O", 0.2676, 0.4982, 0.7993], ["Mg", 0.1332, 0.6631, 0.8614], ["O", 0.3792, 0.8956, 0.6611], ["Mg", 0.0764, 0.931, 0.6683], ["O", 0.67, 0.6604, 0.8144], ["O", 0.7922, 0.9576, 0.7212]]}, "definitions": "The barrier for holes is the channel's valence edge less the insulator's, and that for electrons is the insulator's conduction edge less the channel's. By our own rule, the glass's valence edge passes over one filled level for every 20 anions, which in oxides usually puts it 0.2 to 0.7 eV under the highest, and with nitrogen can put it further. Its conduction edge passes over up to as many empty levels that are spread over fewer than ten atoms.", "notes_on_the_results": {"caveats": ["The channel has next to no gap in this calculation, and any that the real one has would lower the barrier for electrons."]}, "run_times": ["r²SCAN and HSE06 on the channel's crystal in our DFT code (8 atoms): 59 s on 16 vCPUs (AMD EPYC).", "melt, quench and vibrations of the glass with PET-MAD, 6 runs (126 atoms): 1,269 to 2,663 s each on 4 vCPUs (AMD EPYC, Intel Xeon).", "r²SCAN relaxation of the glass in our DFT code, 6 runs (126 atoms): 90 to 244 s each on 16 vCPUs (AMD EPYC, Intel Xeon).", "levels of the glass in our DFT code, once with HSE06 and twice with dielectric-dependent PBE0, 6 runs (126 atoms): 185 to 324 s each on 16 vCPUs (AMD EPYC).", "melt and quench of the insulator on the channel with PET-MAD, 10 runs (325 atoms): 1,461 to 1,950 s each on 16 vCPUs (AMD EPYC, Intel Xeon).", "r²SCAN relaxation of the stack in our DFT code, 10 runs (325 atoms): 533 to 890 s each on 16 vCPUs (AMD EPYC, Intel Xeon)."]}